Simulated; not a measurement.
{"formula": "KMnW2O8", "space_group": "C2/m", "property": "effective masses", "method": {"name": "r²SCAN+U without spin–orbit coupling or phonons, as the bare bands' conductivity masses, averaged over each edge's carriers at 300 K", "program": "The DFT code and BoltzTraP2 26.3.1"}, "notes": ["A carrier's mass is the harmonic mean over directions.", "The distance to the next band is the least at one k-point, among the states within 0.1 eV of the edge.", "The masses are averaged over magnetic domains.", "The moments are held in their order, which a real crystal may have lost at 300 K. Another order, even of nearly the same energy, can halve or double a heavy mass.", "Values are capped at 50 mₑ. A heavier mass is only rough, and the interpolation's noise can make it far too light.", "These masses can depend strongly on the U, and with the same U two codes differed by a quarter in one of our tests. Real carriers in such a crystal may hop as small polarons, which are left out.", "The remaining notes are on the crystal's structure and ground state.", "In our tests on oxides, the gap in r²SCAN with a U missed measured ones by 0.5 eV on average, and was about as often too wide as too narrow.", "r²SCAN+U can choose the wrong magnetic order, or give one to a crystal that really has none."], "caution": "Some of these results are doubtful; see the notes after them.", "values": {"electron_mass_mₑ": "over 50", "electron_masses_by_direction_mₑ": {"along b": 26, "along a": 48, "normal to the ab plane": "over 50"}, "electron_density_of_states_mass_mₑ": 21, "effective_density_of_conduction_states_at_300_K_per_cm3": 2.5e+21, "distance_to_the_next_conduction_band_of_its_spin_eV": 1.66, "hole_mass_mₑ": 7.0, "hole_masses_by_direction_mₑ": {"along a": 3.1, "along b": 9.2, "normal to the ab plane": "over 50"}, "hole_density_of_states_mass_mₑ": 10, "effective_density_of_valence_states_at_300_K_per_cm3": 8.2e+20, "distance_to_the_next_valence_band_of_its_spin_eV": 0.68}, "structure": {"cell": {"a": 10.054, "b": 5.638, "c": 7.039, "beta": 93.36}, "sites": [["K", "2a", 0, 0, 0], ["Mn", "2c", 0, 0, 0.5], ["W", "4i", 0.3387, 0, 0.2519], ["O", "4i", 0.1757, 0, 0.3313], ["O", "4i", 0.3295, 0, 1.0042], ["O", "8j", 0.0723, 0.2367, 0.6699]], "relaxed_in": "r²SCAN+U (U = 1.7 eV on Mn and 3 eV on W)", "starting_structure": "a calculated one from the Open Quantum Materials Database"}, "ground_state": {"method": "r²SCAN+U", "program": "dft", "energy_above_hull_meV_per_atom": 59, "magnetic_order": "antiferromagnetic"}, "notes_on_the_results": {"notes": ["Electrons: 25.9 mₑ along b, 47.9 along a and 3000 normal to the ab plane, with a harmonic mean of 50. Their density-of-states mass, with all bands and valleys, is 21.4 mₑ. At the edge's own wavevector, the next band of its spin lies 1.72 eV higher. Among the states within 0.1 eV of the edge, that vertical distance falls to about 1.66 eV.", "Holes: 3.13 mₑ along a, 9.25 along b and 1300 normal to the ab plane, with a harmonic mean of 7.01. Their density-of-states mass, with all bands and valleys, is 10.2 mₑ. At the edge's own wavevector, the next band of its spin lies 0.80 eV lower. Among the states within 0.1 eV of the edge, that vertical distance falls to about 0.68 eV.", "The gap of these bands, 1.93 eV, is well under HSE06's, 3.46, but HSE06 can overstate the gaps of such compounds, so either may be the nearer.", "The magnetic cell is twice as large as the crystal's primitive cell. That folds the bands, so the next band can be the same one, brought from another wavevector."], "on_the_method": {"known_error": "We have no test on magnets or on bands as narrow as its electrons' and holes', whose masses depend strongly on the functional and the U, and whose real carriers often hop as small polarons."}}, "run_times": {"this_property": ["r²SCAN+U single point with band energies, 5 runs (24 atoms, 128 k-points, spin-polarised): from 45 s (bands at 1 k-point) to 3.5 min (bands at 320 k-points) on 16 vCPUs (Intel Xeon), summing to 10 min.", "BoltzTraP2, band interpolation and Boltzmann transport (24 atoms, 4 bands, 260 irreducible k-points): 3 s on 4 vCPUs (Intel Xeon).", "Together these used 2.7 vCPU-hours."]}}